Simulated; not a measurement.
{"formula": "ZrCuSiAs", "space_group": "P4/nmm", "property": "Seebeck coefficient against doping and temperature", "of": {"carriers": "electrons"}, "method": {"name": "Boltzmann equation at a constant relaxation time, on HSE06's bands with spin–orbit coupling, as our own script fitted them to its levels and r²SCAN's", "program": "The DFT code and BoltzTraP2 26.3.1", "known_error": "In our tests on five undoped semimetals at 300 K, it had the wrong sign in two, and missed the measured coefficients by 8 to 79 μV/K, while it gave another, Fe₂VAl, a false gap of about 1 eV. In later tests with the DFT code on ScAs and WSi₂, whose bands overlap by over 1 eV, it had the right signs, and missed their small coefficients by up to 7 μV/K. Our only test on a doped crystal whose bands overlap by over 0.1 eV in r²SCAN was Cu₃SbSe₄, which is really a semiconductor, and there it missed measured coefficients by up to 370 μV/K. Our checks add no k-points between the lines that a note describes, so a value can occasionally be off by several times what they show, above all where many bands cross near an edge, as in a supercell."}, "notes": ["Each mass is that of one parabolic band with as many electrons and the same conductivity or Seebeck coefficient. Those are of the electrons alone, and count the undoped crystal's own among them.", "The values without an axis are for grains of all orientations side by side.", "While one sign of carrier conducts, the coefficient depends on how the relaxation time changes with energy, and not on its length. The second set of values has scattering in proportion to the density of states, which in doped crystals missed measurements by more, nearly always falling short, and sometimes had the wrong sign. Among undoped semimetals it had the measured sign in CoSi, NbP, NbAs, TaAs and ScAs, but on r²SCAN's bands not in Fe₂VAl.", "Doping only moves the Fermi level in the static crystal's bands, which is crude at 10²¹ per cm³. Phonon drag and polarons are left out, and whether the crystal can be so doped or so heated isn't calculated."], "caution": "Some of these results are doubtful; see the notes after them.", "structure": {"origin_choice": 2, "cell": {"a": 3.65, "c": 9.707}, "sites": [["Zr", "2c", 0.25, 0.25, 0.2785], ["Cu", "2a", 0.75, 0.25, 0], ["Si", "2b", 0.75, 0.25, 0.5], ["As", "2c", 0.25, 0.25, 0.8245]], "relaxed_in": "r²SCAN", "starting_structure": "a calculated one from the Materials Project"}, "values": {"net_doping_per_cm3": [1e+18, 1e+19, 1e+20, 1e+21], "seebeck_coefficient_microvolt_per_K": {"300 K": [-6, -6, -5, -2], "600 K": [-12, -12, -11, -7], "900 K": [-16, -16, -16, -12]}, "seebeck_coefficient_with_scattering_by_density_of_states_microvolt_per_K": {"300 K": [1, 1, 1, 8], "600 K": [2, 2, 3, 10], "900 K": [4, 4, 5, 11]}, "seebeck_coefficient_by_axis_microvolt_per_K": {"a": {"300 K": [-6, -6, -6, -2], "600 K": [-13, -13, -13, -7], "900 K": [-18, -18, -17, -12]}, "c": {"300 K": [-1, -1, -1, -3], "600 K": [-2, -2, -3, -10], "900 K": [-4, -4, -5, -17]}}, "conductivity_over_relaxation_time_1e18_per_ohm_m_s": {"300 K": [250, 250, 250, 270], "600 K": [250, 250, 250, 270], "900 K": [240, 240, 250, 260]}, "conductivity_over_relaxation_time_by_axis_1e18_per_ohm_m_s": {"a": {"300 K": [330, 340, 340, 360], "600 K": [330, 330, 330, 350], "900 K": [320, 320, 330, 350]}, "c": {"300 K": [86, 86, 86, 87], "600 K": [86, 86, 86, 90], "900 K": [88, 88, 88, 93]}}, "undoped_seebeck_coefficient_microvolt_per_K": {"300 K": -6, "600 K": -12, "900 K": -16}, "undoped_seebeck_coefficient_with_scattering_by_density_of_states_microvolt_per_K": {"300 K": 1, "600 K": 2, "900 K": 4}, "undoped_seebeck_coefficient_by_axis_microvolt_per_K": {"a": {"300 K": -6, "600 K": -13, "900 K": -18}, "c": {"300 K": -1, "600 K": -2, "900 K": -4}}, "undoped_conductivity_over_relaxation_time_1e18_per_ohm_m_s": {"300 K": 250, "600 K": 250, "900 K": 240}, "undoped_conductivity_over_relaxation_time_by_axis_1e18_per_ohm_m_s": {"a": {"300 K": 330, "600 K": 330, "900 K": 320}, "c": {"300 K": 86, "600 K": 86, "900 K": 88}}, "undoped_carriers_of_each_sign_per_cm3": {"300 K": 6.8e+20, "600 K": 7.2e+20, "900 K": 7.8e+20}, "fermi_level_above_the_conduction_band_bottom_eV": {"300 K": [0.28, 0.28, 0.29, 0.4], "600 K": [0.27, 0.27, 0.29, 0.39], "900 K": [0.27, 0.27, 0.28, 0.39]}, "conductivity_mass_in_electron_masses": {"300 K": [0.14, 0.14, 0.15, 0.21], "600 K": [0.15, 0.15, 0.16, 0.22], "900 K": [0.17, 0.17, 0.18, 0.23]}, "seebeck_mass_in_electron_masses": {"300 K": [0.64, 0.64, 0.63, 0.61], "600 K": [0.69, 0.69, 0.69, 0.68], "900 K": [0.74, 0.74, 0.74, 0.73]}, "highest_power_factor_over_relaxation_time_1e10_W_per_m_K2_s": {"300 K": null, "600 K": 3.6, "900 K": 6.2}, "doping_at_that_power_factor_per_cm3": {"300 K": null, "600 K": 1e+17, "900 K": 1e+17}, "seebeck_coefficient_at_that_power_factor_microvolt_per_K": {"300 K": null, "600 K": -12, "900 K": -16}, "overlap_of_these_bands_eV": 0.73}, "ground_state": {"method": "r²SCAN", "program": "dft", "energy_above_hull_meV_per_atom": 14, "magnetic_order": "none"}, "notes_on_the_results": {"notes": ["The bands are r²SCAN's, corrected by a fit to HSE06's own levels at 42 k-points. Near the edges the fit misses a point that is left out of it by about 6 meV, on average.", "The bands have an overlap of 0.73 eV, against an overlap of 0.70 eV in r²SCAN with spin–orbit coupling. A narrow gap or an overlap can change much with the method, and these results with it.", "Within 0.3 eV of their bottom, the conduction bands have minima at a point near k = (0.33, 0.14, 0) (8 valleys), at a point near k = (0.48, 0, 0.5) (4 valleys, 0.04 eV higher) and at a point near k = (0.47, 0.01, 0) (4 valleys, 0.05 eV higher). Here k is in the reciprocal axes of the conventional cell. Valleys with a barrier of under 15 meV between them count as one. Where two bands cross, the interpolation can make the crossing look like a valley.", "The sums count the calculated bands' states within 1.2 eV of the band edges, with BoltzTraP2's limit on the Fermi function's argument (fd._FD_XMAX) set to 60. For the second set, our script finds the mean squared velocity at each energy in bins of 0.005 meV, on up to eight randomly shifted k-meshes.", "BoltzTraP2 interpolated the bands from 1,713 k-points that symmetry leaves distinct, and misses further points in and around the overlap by about 10 meV. The crystal's lattice planes lie up to 9.7 Å apart, so each k-point near a band edge was put on a line of 12 across the zone, at right angles to those planes. As a check, the sums were repeated with lines of half as many, and with a Fourier series that is smoother from one line to the next, and on a coarser mesh of the interpolated bands, each time with other random shifts. That changes the given tables of Seebeck coefficients and conductivities by 1% or less, with a coefficient's size taken as at least 86 μV/K and at most 500. Any that it changes by over 5%, or doesn't give, is null, as is an axis's coefficient wherever its conductivity is. So is any mass or power factor that rests on one, or itself changes by over 10%, or whose best doping isn't settled.", "If the real crystal has a gap, even HSE06 may leave it too narrow or closed, since the structure was relaxed without one, which can move the bonds that set it.", "The undoped crystal's own electrons and holes change the coefficient by 10 μV/K or more up to 10²¹ per cm³ at 300 K, up to 10²¹ at 600 K and up to 10²¹ at 900 K, and the second set's often at heavier doping and lower temperature too. Those values hang on the overlap, and on giving electrons and holes the same relaxation time.", "The undoped values hang on the overlap, and the coefficient above all on the assumption that electrons and holes have the same relaxation time. At 300, 600 and 900 K the two sets disagree even in its sign, so the bands alone don't settle it.", "The highest power factor is sought among the dopings of 10¹⁷ to 10²¹ per cm³ that give the coefficient the carriers' own sign, and leave the Fermi level within 0.5 eV of the overlap. At 600 and 900 K it is still rising at one of those limits. At 600 and 900 K its coefficient is under 100 μV/K in size, so the carriers' own conduction of heat would leave a poor thermoelectric."]}, "run_times": {"this_property": ["r²SCAN+SOC single point with band energies, 19 runs (8 atoms, 384 k-points): from 12 s (bands at 6 k-points) to 80 s (bands at 129 k-points) on 16 vCPUs, summing to 12 min.", "Gaussian-process model of a hybrid's correction to the bands, 3 runs: 2 s each on 4 vCPUs (Intel Xeon), summing to 6 s.", "HSE06+SOC single point with band energies, 2 runs (8 atoms, 36 k-points, light settings): 6.4 min (bands at 18 k-points) and 6.9 min (bands at 14 k-points) on 16 vCPUs (AMD EPYC).", "BoltzTraP2, band interpolation and Boltzmann transport, 4 runs (8 atoms, 7 bands): from 35 s to 74 s (both of those: 1,713 irreducible k-points) on 4 vCPUs (Intel Xeon), summing to 3.9 min.", "BoltzTraP2, band interpolation and search for valleys (8 atoms, 7 bands, 687 irreducible k-points): 21 s on 4 vCPUs (Intel Xeon).", "Together these used 7.0 vCPU-hours."]}}